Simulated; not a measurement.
{"formula": "LiTl3Cl6", "space_group": "P2_1/c", "property": "band gap", "method": {"name": "HSE06, without phonons or spin–orbit coupling, but for the values that name the coupling", "program": "dft", "known_error": "In our tests on 150 semiconductors to which it gave 1 to 4 eV, HSE06 missed the measured gap by 0.3 eV on average, and was up to about 1 eV too narrow in ionic ones."}, "notes": ["HSE06's band edges were sought on its k-mesh, at points where the ground state's bands lie at or near their edges, and where its own levels pointed to a narrower gap. So a place that symmetry doesn't fix is usually taken from those bands, and is only rough.", "The change that spin–orbit coupling makes to the gap is from HSE06 made self-consistent with it.", "Coordinates of k are in the reciprocal axes of the conventional cell."], "values": {"band_gap_eV": 2.5, "gap_type": "indirect", "valence_top_at": "near k = (0.15, 0.39, −0.14)", "conduction_bottom_at": "Γ", "least_direct_gap_eV": 2.63, "least_direct_gap_at": "Γ", "band_gap_with_spin_orbit_eV": 2.51, "least_direct_gap_with_spin_orbit_eV": 2.64}, "structure": {"cell": {"a": 7.032, "b": 7.143, "c": 12.373, "beta": 124.38}, "sites": [["Li", "2a", 0, 0, 0], ["Tl", "2d", 0.5, 0, 0.5], ["Tl", "4e", 0.237, 0.0501, 0.7493], ["Cl", "4e", 0.1732, 0.2087, 0.471], ["Cl", "4e", 0.2659, 0.7026, 0.4738], ["Cl", "4e", 0.3057, -0.0009, 0.2485]], "relaxed_in": "r²SCAN+rVV10", "starting_structure": "a calculated one from the Alexandria database"}, "ground_state": {"method": "r²SCAN+rVV10", "program": "dft", "energy_above_hull_meV_per_atom": 4, "band_gap_eV": 1.87, "band_gap_with_spin_orbit_eV": 1.87, "magnetic_order": "none"}, "run_times": {"this_property": ["HSE06 single point with band energies (20 atoms, 24 k-points, bands at 5 k-points): 31 s on 32 vCPUs (Intel Xeon).", "HSE06 single point with band energies (20 atoms, 8 k-points, bands at 1 k-point): 31 s on 16 vCPUs (Intel Xeon).", "HSE06+SOC single point with band energies (20 atoms, 8 k-points, bands at 1 k-point): 2.0 min on 32 vCPUs (Intel Xeon).", "Together these used 88 vCPU-minutes."]}}